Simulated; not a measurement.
{"formula": "Tl3Ga9O2S13", "space_group": "P-6", "property": "dielectric response", "method": {"name": "r²SCAN perturbation theory, at 0 K", "program": "dft", "known_error": "In our tests against measurements, in r²SCAN, electronic permittivities of main-group and closed-shell compounds were typically 4% too high (65 crystals), and static ones from 20 to 40 were 16% off (20, mostly measured at room temperature)."}, "notes": ["The indices and the reflectance, at normal incidence, hold well below the gap and above the vibrations, and the polarisability is by Clausius and Mossotti's relation. A single permittivity is a mean over directions, and the single index and the reflectance follow from the mean electronic permittivity. The principal indices are listed lowest first, and the birefringence is their spread.", "Tensors have x along a and y in the plane of a and b, and a Born tensor is that of the atom at its site's listed position, with a row for each direction of the field. An element's sites are numbered in the structure's order.", "The listed frequencies are harmonic, at Γ and transverse, with each degenerate set given once. Stability away from Γ wasn't calculated.", "The static permittivity is for a cell that keeps its shape, so it leaves out any part from a piezoelectric strain.", "The values leave out spin–orbit coupling.", "The remaining notes are on the crystal's structure and ground state.", "The gap in r²SCAN is typically 20 to 30% too narrow, by our tests.", "With spin–orbit coupling a gap in r²SCAN is usually too narrow, so it needn't be nearer the real one than the gap without."], "caution": "Some of these results are doubtful; see the notes after them.", "values": {"static_permittivity": 21.5, "electronic_permittivity": 5.49, "ionic_permittivity": 16.0, "refractive_index": 2.34, "principal_refractive_indices": [2.338, 2.338, 2.35], "birefringence": 0.012, "reflectance_below_the_gap": 0.161, "electronic_polarisability_Å3_per_formula_unit": 85.7, "static_permittivity_tensor": [[21.5, 0, 0], [0, 21.5, 0], [0, 0, 21.4]], "electronic_permittivity_tensor": [[5.47, 0, 0], [0, 5.47, 0], [0, 0, 5.52]], "born_charges_e": [{"site": "Tl1", "mean": 2.07, "tensor": [[2.39, -0.02, 0], [0.02, 2.39, 0], [0, 0, 1.42]]}, {"site": "Tl2", "mean": 1.99, "tensor": [[2.29, -0.15, 0], [0.15, 2.29, 0], [0, 0, 1.41]]}, {"site": "Tl3", "mean": 2.15, "tensor": [[2.41, 0.09, 0], [-0.09, 2.41, 0], [0, 0, 1.65]]}, {"site": "Ga1", "mean": 2.73, "tensor": [[2.63, 0.33, 0], [0.19, 3.15, 0], [0, 0, 2.42]]}, {"site": "Ga2", "mean": 2.63, "tensor": [[2.32, 0.17, 0.09], [0.18, 2.52, 0.34], [0.15, -0.3, 3.05]]}, {"site": "O", "mean": -2.46, "tensor": [[-2.99, -0.04, 0], [0.04, -2.99, 0], [0, 0, -1.41]]}, {"site": "S1", "mean": -2.28, "tensor": [[-2.7, -0.08, 0], [0.08, -2.7, 0], [0, 0, -1.42]]}, {"site": "S2", "mean": -1.88, "tensor": [[-1.41, 0.08, 0], [0.14, -1.7, 0], [0, 0, -2.53]]}, {"site": "S3", "mean": -1.98, "tensor": [[-1.11, 0.04, 0], [0.14, -2.49, 0], [0, 0, -2.35]]}, {"site": "S4", "mean": -1.9, "tensor": [[-1.74, -0.15, -0.01], [-0.25, -2.11, -0.43], [-0.15, -0.4, -1.86]]}], "infrared_active_frequencies_cm-1": [17, 20, 24, 25, 39, 41, 48, 94, 99, 106, 112, 132, 133, 148, 165, 177, 220, 242, 253, 317, 321, 347, 362, 363, 368, 374, 391, 393, 611], "permittivity_that_each_adds": [2.24, 1.27, 2.18, 2.67, 3.91, 0.2, 0.02, 0.18, 0.22, 0.35, 0.04, 0.03, 0.6, 0.02, 0.09, 0.05, 0.29, 0.0, 0.12, 0.39, 0.35, 0.13, 0.13, 0.03, 0.18, 0.1, 0.0, 0.03, 0.2], "other_optical_frequencies_cm-1": [64, 69, 95, 101, 107, 107, 117, 138, 164, 165, 216, 221, 278, 279, 313, 333, 351, 362, 365, 370, 386, 388, 596], "highest_polar_longitudinal_frequency_cm-1": 630}, "structure": {"cell": {"a": 9.643, "c": 7.443}, "sites": [["Tl", "1a", 0, 0, 0], ["Tl", "1b", 0, 0, 0.5], ["Tl", "1c", "1/3", "2/3", 0], ["Ga", "3k", 0.072, 0.4566, 0.5], ["Ga", "6l", 0.4421, 0.2458, 0.2348], ["O", "2i", "2/3", "1/3", 0.2361], ["S", "1d", "1/3", "2/3", 0.5], ["S", "3j", 0.3616, 0.3337, 0], ["S", "3k", 0.3852, 0.3388, 0.5], ["S", "6l", 0.0222, 0.3176, 0.2453]], "relaxed_in": "r²SCAN", "starting_structure": "a calculated one from the Materials Project"}, "ground_state": {"method": "r²SCAN", "program": "dft", "energy_above_hull_meV_per_atom": 7, "magnetic_order": "none"}, "notes_on_the_results": {"notes": ["Of the 16.0 that the ions add to the mean permittivity, 3.91 comes from the vibration at 39 cm⁻¹ (kinetic energy 72% Tl, 16% Ga and 11% S), 2.67 from that at 25 cm⁻¹ (64% Tl, 20% S and 16% Ga) and 2.24 from that at 17 cm⁻¹ (95% Tl). The polar vibrations' mean frequency, weighted by what each adds and taken over inverse squares, is 27 cm⁻¹.", "The lowest optical vibration's kinetic energy is 95% Tl, and the highest one's 91% O.", "The lowest frequency is too near zero to tell whether the crystal would distort, since for such a vibration a real one under 20 cm⁻¹ can't be told from an imaginary one."]}, "run_times": {"this_property": ["r²SCAN DFPT Γ-point phonons, permittivity and Born charges with their ground state (27 atoms, 36 k-points, further k-points of its own for the field's response): 3.9 min on 16 vCPUs (Intel Xeon)."]}}